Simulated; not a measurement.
{"formula": "Ti2MnCo", "space_group": "P4/mmm", "property": "electric field gradients and quadrupole couplings", "method": {"name": "r²SCAN", "program": "dft", "known_error": "In our tests on 74 crystals, none a known magnet or with a U, 83 quadrupole couplings lay typically 10% from the measured ones, but small ones can be far off, and in four salts with nearly degenerate d orbitals Fe's Mössbauer splittings were mostly 1.6 to 3 times too large."}, "notes": ["The gradients are for atoms at rest. Vzz is the tensor's principal value of largest size. A coupling is the size of eQVzz/h, for the isotope's tabulated quadrupole moment Q (Stone, IAEA, INDC(NDS)-0833, 2021).", "The gradients are those of the magnetic state, whose order, uneven filling of the orbitals or slight distortion can give a site a gradient or an asymmetry that the structure's symmetry forbids. Where it makes a site's atoms differ, the largest is given. An NQR line leaves out the hyperfine field of that order, which would split it.", "The remaining notes are on the crystal's structure and ground state.", "r²SCAN puts the magnetic metals Cr, Fe and Co too low in energy beside many of their compounds, so one that has been made can seem unstable, most of all where that element is among its competing phases.", "r²SCAN can give a metal moments that are too large, or that the real one lacks, and can choose the wrong order."], "caution": "Some of these results are doubtful; see the notes after them.", "structure": {"cell": {"a": 4.173, "c": 2.983}, "sites": [["Ti", "2e", 0, 0.5, 0.5], ["Mn", "1a", 0, 0, 0], ["Co", "1c", 0.5, 0.5, 0]], "relaxed_in": "r²SCAN", "starting_structure": "a calculated one from the Open Quantum Materials Database"}, "values": {"sites": {"Ti": {"Vzz_1e21_V_per_m2": 1.19, "asymmetry": 0.49, "isotope": "49Ti", "quadrupole_coupling_size_MHz": 7.1, "highest_NQR_line_MHz": 1.48}, "Mn": {"Vzz_1e21_V_per_m2": -2.96, "asymmetry": 0.0, "isotope": "55Mn", "quadrupole_coupling_size_MHz": 23.7, "highest_NQR_line_MHz": 7.1}, "Co": {"Vzz_1e21_V_per_m2": 2.99, "asymmetry": 0.0, "Vzz_axis": "along c", "isotope": "59Co", "quadrupole_coupling_size_MHz": 30.4, "highest_NQR_line_MHz": 6.52}}}, "ground_state": {"method": "r²SCAN", "program": "dft", "energy_above_hull_meV_per_atom": 23, "magnetic_order": "ferromagnetic"}, "notes_on_the_results": {"notes": ["By Löwdin's projections, Co's d orbitals hold 7.85 electrons, and dxy + dx²−y² − (dxz + dyz)/2 − dz² is +0.02, with z along the axis of Vzz. These counts move charge from anions to cations, so they compare only between sites with like neighbours, and to about 0.03 electron. A positive imbalance makes Vzz more positive, but uneven p orbitals, which aren't counted, often outweigh it.", "At Ti and Mn, a coarser mesh of k-points may change the gradient by up to a quarter, or by 0.04 × 10²¹ V/m² where it is small.", "The remaining notes are on the crystal's structure and ground state.", "The crystal lies 23 meV per atom above another structure of this formula, one from OQMD in space group P4/mmm too but with its atoms arranged differently."]}, "run_times": {"this_property": ["r²SCAN single point with electric field gradients, 2 runs (4 atoms, spin-polarised): 80 s (18,772 k-points) and 85 s (7,448 k-points) on 16 vCPUs.", "r²SCAN single point (4 atoms, 3,840 k-points, spin-polarised): 76 s on 4 vCPUs (Intel Xeon).", "Together these used 49 vCPU-minutes."]}}